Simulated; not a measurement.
{"formula": "C11H6ClN4O3Re", "space_group": "P-1", "property": "refractive index and optical absorption", "method": {"name": "r²SCAN+rVV10 by independent particles, moved to HSE06's gap, without excitons, local fields, phonons or spin–orbit coupling", "program": "dft", "known_error": "In our tests on three crystals of molecules or rare-gas atoms the refractive index was 6 to 9% too high, partly because their relaxed cells are denser than the measured ones."}, "notes": ["If p, d or f levels of Re form a band edge, spin–orbit coupling mixes them, which can brighten a weak or forbidden transition, though not one that parity forbids, and can shrink the spread between polarisations.", "The onsets rest on HSE06's gap, which is too narrow in such crystals, and leave out excitons, which lower a real edge and so take back much of that error, or reverse it. In our two tests, that gap lay 0.3 and 0.4 eV above the measured edge of absorption.", "Coordinates of k are in the reciprocal axes of the conventional cell."], "caution": "Some of these results are doubtful; see the notes after them.", "values": {"refractive_index_at_long_wavelengths": 2.05, "electronic_permittivity": 4.22, "refractive_index_at_589_nm": 2.32, "refractive_index_at_589_nm_by_polarisation": {"at 23° from b": 1.86, "at 31° from a": 2.49, "at 11° from c": 2.56}, "birefringence_at_long_wavelengths": 0.43, "birefringence_at_589_nm": 0.699, "abbe_number": null, "onset_of_direct_absorption_at_1_per_μm_eV": 2.25, "onset_above_band_gap_eV": 0.03, "onset_of_direct_absorption_at_10_per_μm_eV": 2.4, "direct_absorption_at_589_nm_per_μm": 0, "efficiency_of_an_ideal_solar_cell_0.5_μm_thick_by_direct_absorption_percent": 14.3}, "structure": {"cell": {"a": 6.456, "b": 6.5, "c": 14.997, "alpha": 101.08, "beta": 93.79, "gamma": 101.24}, "sites": [["Re", "2i", 0.1708, 0.226, 0.3296], ["C", "2i", 0.0234, 0.7552, 0.9508], ["C", "2i", 0.0484, 0.9355, 0.6156], ["C", "2i", 0.084, 0.2755, 0.1361], ["C", "2i", 0.0908, 0.4798, 0.3894], ["C", "2i", 0.2225, 0.8976, 0.8166], ["C", "2i", 0.2947, 0.4032, 0.7832], ["C", "2i", 0.3043, 0.3855, 0.1623], ["C", "2i", 0.3246, 0.9268, 0.9037], ["C", "2i", 0.3764, 0.2456, 0.4317], ["C", "2i", 0.4191, 0.4952, 0.7232], ["C", "2i", 0.4316, 0.4826, 0.1043], ["O", "2i", 0.0342, 0.6303, 0.4246], ["O", "2i", 0.1902, 0.0289, 0.587], ["O", "2i", 0.5055, 0.2622, 0.4908], ["N", "2i", 0.0181, 0.7983, 0.7966], ["N", "2i", 0.2257, 0.8563, 0.9711], ["N", "2i", 0.3678, 0.4157, 0.87], ["N", "2i", 0.3817, 0.3948, 0.2494], ["H", "2i", 0.0571, 0.2994, -0.0061], ["H", "2i", 0.1313, 0.3191, 0.7609], ["H", "2i", 0.306, 0.9556, 0.7631], ["H", "2i", 0.3589, 0.4814, 0.6527], ["H", "2i", 0.3673, 0.4762, 0.0349], ["H", "2i", 0.4899, 1.0101, 0.9189], ["Cl", "2i", 0.2671, 0.897, 0.2417]], "relaxed_in": "r²SCAN+rVV10", "starting_structure": "a measured one from the Crystallography Open Database"}, "ground_state": {"method": "r²SCAN+rVV10", "program": "dft", "energy_above_hull_meV_per_atom": 254, "magnetic_order": "none"}, "notes_on_the_results": {"notes": ["Every transition is moved up by 0.67 eV, which makes the least direct gap 2.25 eV, as in HSE06. The band gap in HSE06 is 2.22 eV, and without phonons nothing is absorbed between the two.", "The transition across r²SCAN+rVV10's least direct gap, at the zone-boundary point k = (0.5, −0.5, 0), is weak: its Kane energy 2|p|²/m is 0.11 eV, as a mean over polarisations. The first transition at that point whose mean Kane energy is 1 eV or more lies 1.67 eV higher.", "Some polarisation reaches 1 per μm at 2.25 eV, and at 2.44 eV all of them do, a spread of 0.19 eV. The first polarisation lies at 45° from c and the last at 20° from b, 86° apart.", "Up to 9 eV, the mean ε₂, smoothed by 0.1 eV, has 5 peaks, of which the lowest in energy and the most prominent are 3.0 at 2.5 eV, 4.9 at 4.0 eV, 4.8 at 5.2 eV and 4.6 at 6.6 eV.", "The mean index doesn't rise from 656 nm to 486, where it is 2.22 and 2.05, so it has no Abbe number.", "Sunlight (AM1.5G) offers 10.2 mA/cm² above the band gap of 2.22 eV, of which a film 500 nm thick on a mirror, with no reflection at its front, absorbs 8.1. With only the radiative loss of a perfect absorber with that gap, a film's efficiency would be 14.3%.", "Spin–orbit coupling, which is left out, narrows the least direct gap by 0.10 eV, and may move the onsets by as much.", "The remaining notes are on the crystal's structure and ground state.", "In our tests on crystals of molecules, so narrow a gap in r²SCAN+rVV10 was typically 25 to 40% narrower than HSE06's."]}, "run_times": {"this_property": ["HSE06 single point with band energies (52 atoms, 18 k-points, bands at 6 k-points): 59 s on 32 vCPUs (Intel Xeon).", "r²SCAN+rVV10 single point with independent-particle optics (52 atoms, 32 k-points, 16-point k-mesh for the optics, 258 bands, k·p interpolation between the k-points): 2.4 min on 16 vCPUs (Intel Xeon).", "r²SCAN+rVV10 single point with independent-particle optics (52 atoms, 32 k-points, 1 k-point for the optics, 80 empty bands): 66 s on 16 vCPUs (Intel Xeon).", "Together these used 87 vCPU-minutes."]}}